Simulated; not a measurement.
{"formula": "RhF4", "space_group": "Fdd2", "property": "magnetic ordering temperature, exchange couplings and magnons", "method": {"name": "r²SCAN fit to collinear orders' energies, with a classical Monte Carlo", "program": "The DFT code and UppASD 6.0.2", "known_error": "On insulators in our tests, it came within a quarter of the measured ordering temperature for 8 of 17, and was mostly too high."}, "notes": ["The couplings are from the energies of collinear orders, with the relaxed crystal held. 15 runs were made, in cells of up to 20 atoms. The k-meshes have 90 to 189 points.", "The Curie–Weiss temperature is much rougher than an ordering temperature, and can have the wrong sign where couplings compete.", "A coupling's neighbours are the number of such pairs that an atom of its first site has, on average.", "With the same couplings, quantum spins S would have mean-field and Curie–Weiss temperatures (S + 1)/S times as large as these classical ones.", "The remaining notes are on the crystal's structure and ground state.", "r²SCAN can choose the wrong magnetic order, or give one to a crystal that really has none."], "caution": "The crystal's structure or ground state is in some doubt; see the notes after the results.", "values": {"curie_temperature_K": 13, "mean_field_temperature_K": 18, "curie_weiss_temperature_K": 18, "model_keeps_the_order": true, "magnon_bandwidth_meV": 17, "spin_wave_stiffness_meV_Å2": 23, "exchange_stiffness_pJ_per_m": 0.14, "mean_spins_with_what_they_induce_μB": {"Rh": 1.0}, "chief_couplings": [{"pair": "Rh–Rh", "distance_Å": 3.6, "neighbours": 4, "J_meV": 0.99}, {"pair": "Rh–Rh", "distance_Å": 5.39, "neighbours": 4, "J_meV": -0.02}, {"pair": "Rh–Rh", "distance_Å": 5.46, "neighbours": 4, "J_meV": 0.06}, {"pair": "Rh–Rh", "distance_Å": 5.58, "neighbours": 4, "J_meV": 0.05}, {"pair": "Rh–Rh", "distance_Å": 5.8, "neighbours": 2, "J_meV": -0.08}, {"pair": "Rh–Rh", "distance_Å": 6.58, "neighbours": 2, "J_meV": 0.3}, {"pair": "Rh–Rh", "distance_Å": 6.58, "neighbours": 2, "J_meV": -0.01}]}, "structure": {"cell": {"a": 9.084, "b": 9.532, "c": 5.805}, "sites": [["Rh", "8a", 0, 0, 0], ["F", "16b", 0.1205, 0.0836, 0.2537], ["F", "16b", 0.1204, 0.0841, 0.789]], "relaxed_in": "r²SCAN", "starting_structure": "a calculated one from the Open Quantum Materials Database"}, "ground_state": {"method": "r²SCAN", "program": "dft", "energy_above_hull_meV_per_atom": 0, "magnetic_order": "ferromagnetic"}, "notes_on_the_results": {"notes": ["They are fitted to E = −Σ J e·e over pairs of unit vectors, so a positive J favours parallel spins. There are 7 couplings, out to 6.6 Å, which take in those of longer bonds. The fit misses the energies by 0.00 meV per spin, where those energies span 4.2 meV per spin.", "All of one atom's couplings add up to: Rh +4.75 meV.", "In the model this order is stable against every small turn, so no spiral, canting or other order lies lower.", "The magnons are from linear spin-wave theory without anisotropy. Their stiffness is the geometric mean of three principal values that run from 8.6 to 42 meV Å².", "The remaining notes are on the crystal's structure and ground state.", "Without a U, the gap in r²SCAN of a compound with moments on an open d shell can be several times too narrow.", "The ground state leaves out spin–orbit coupling, which is strong on Rh, and can change or remove the moments, and with them the order and any gap."]}, "run_times": {"this_property": ["r²SCAN single point, 13 runs (20 atoms, spin-polarised): from 15 s (96 k-points) to 38 s (90 k-points) on 16 vCPUs (AMD EPYC), summing to 4.8 min.", "r²SCAN single point, 2 runs (10 atoms, 189 k-points, spin-polarised): 24 to 32 s each on 4 vCPUs (AMD EPYC).", "UppASD, classical Heisenberg Monte Carlo temperature scan with the model's ground state and spin waves (2 spins and 22 couplings per cell, supercells of some thousands of spins): 22 s on 16 vCPUs (AMD EPYC).", "Together these used 87 vCPU-minutes."]}}